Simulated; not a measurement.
{"material": "amorphous Ga₀.₆Nb₀.₄O₁.₉ on GaN", "family": "amorphous insulators on GaN and silicon carbide", "design": {"channel": "GaN", "host": "Ga", "guest": "Nb", "share": 0.4, "nitrogen": 0}, "what": "one cell of amorphous Ga₀.₆Nb₀.₄O₁.₉", "formula": "Ga23Nb15O72", "method": "Quenched from the melt with the learned potential PET-MAD, which also gave the vibrations, and relaxed with its cell in r²SCAN (our DFT code). The gap with vibrations is from one snapshot, so its difference from the gap at rest is noisy. A gap is at Γ. It passes over one filled level for every 20 anions, and up to as many empty ones that are spread over fewer than ten atoms. The optical permittivity is from r²SCAN in VASP.", "check_against_measurements": {"summary": "Barriers for holes were compared with 18 photoemission values from three groups, mostly of simple oxides on GaN. A change of insulator within one group's values was 0.63 eV off, against 1.03 eV for predicting no change, but among the metal oxides alone it was hardly better than predicting no change. Barriers for electrons failed the same check (1.6 eV off, no better than no change), and oxynitrides, the interface's own dipole and the other properties are unchecked.", "properties": {"barrier for holes": {"bar": "missed, with an error in a change of 0.63 eV, where 0.5 was allowed and predicting no change gives 1.03", "least_change_taken_as_resolved": "0.65 eV"}}, "failed": {"barrier for electrons": "an error in a change of 1.63 eV, against a bar of 0.50 and 1.60 for predicting no change"}}, "known_limit": "Against 12 measured cases on GaN and SiC, ten of this method's conduction edges were within about 0.8 eV, as often high as low. MgO's was about 3 eV too low, and that of an oxide of Al and Ti 1.5 eV too high. So a change in the barrier for electrons between insulators was no better than predicting none.", "caveats": ["By our own rule, a cell is partly crystallised if its cations' strongest Bragg peak is over half a perfect crystal's. Glassy ones have 0.15 to 0.4 of it, and some lie between.", "The hybrid's gaps of these glasses can miss those of real films by about 2 eV either way. Silica's is 9.9 eV against a measured 8.9 (Afanas'ev and Stesmans, 2000), and MgO's barriers on GaN are 2.3 eV for holes and 0.1 for electrons, against a measured 1.2 and 2.8 (Supardan and colleagues, 2019)."], "quench_ps": 14.7, "partly_crystallised": false, "density_g_cm3": 3.972, "optical_permittivity_zz": 3.282, "gap_ev": {"r2scan": 3.46, "hse06": 4.549, "dielectric_dependent_pbe0": 5.843, "dielectric_dependent_pbe0_with_vibrations": 5.734}, "cations": {"Ga": {"anions_around": 4.217, "median_bond_angstrom": 1.859}, "Nb": {"anions_around": 5.467, "median_bond_angstrom": 1.951}}, "largest_force_left_ev_angstrom": 0.045, "structure_from_learned_potential": {"lattice_angstrom": [[12.099, 0.0, 0.0], [0.0, 12.099, 0.0], [0.0, 0.0, 12.099]], "sites_fractional": [["Ga", 0.2501, 0.1883, 0.4683], ["O", 0.8798, 0.4983, 0.3873], ["O", 0.2633, 0.9103, 0.7499], ["Nb", 0.6682, 0.7391, 0.4868], ["O", 0.0841, 0.4638, 0.2814], ["Nb", 0.4519, 0.5775, 0.6318], ["O", 0.7629, 0.7403, 0.7427], ["O", 0.0338, 0.6655, 0.417], ["O", 0.512, 0.8617, 0.7332], ["O", 0.5909, 0.7324, 0.9138], ["O", 0.6991, 0.5902, 0.4419], ["O", 0.3574, 0.7272, 0.8716], ["O", 0.7077, 0.2542, 0.1571], ["Nb", 0.0761, 0.3034, 0.251], ["O", 0.4414, 0.927, 0.2587], ["Ga", 0.6832, 0.4409, 0.4868], ["O", 0.2875, 0.0837, 0.5923], ["Nb", 0.4335, 0.0961, 0.2401], ["O", 0.3334, 0.4016, 0.9356], ["O", 0.1814, 0.497, 0.7506], ["Nb", 0.0263, 0.5151, 0.4155], ["O", 0.2902, 0.7246, 0.3296], ["O", 0.5866, 0.6834, 0.6144], ["Nb", 0.6921, 0.6914, 0.0344], ["O", 0.4424, 0.9353, 0.958], ["Ga", 0.0523, 0.2151, 0.6614], ["O", 0.3546, 0.4487, 0.6212], ["Ga", 0.9025, 0.4186, 0.6469], ["O", 0.5897, 0.7634, 0.3584], ["Nb", 0.3626, 0.5554, 0.9079], ["O", 0.6611, 0.6066, 0.1644], ["O", 0.025, 0.4596, 0.569], ["O", 0.5764, 0.1051, 0.3315], ["Ga", 0.3711, 0.8124, 0.7397], ["Ga", 0.3617, 0.3332, 0.3215], ["O", 0.1359, 0.0242, 0.9913], ["Ga", 0.3703, 0.1341, 0.707], ["Ga", 0.9245, 0.7627, 0.3813], ["O", 0.2035, 0.5655, 0.953], ["O", 0.8588, 0.0423, 0.4108], ["O", 0.3623, 0.1092, 0.102], ["O", 0.7302, 0.2022, 0.4064], ["Ga", 0.4249, 0.0857, 0.9645], ["O", 0.3538, 0.6913, 0.6438], ["O", 0.1835, 0.3591, 0.1226], ["Nb", 0.7071, 0.0294, 0.3872], ["Ga", 0.9055, 0.3785, 0.8699], ["O", 0.9928, 0.6775, 0.8194], ["O", 0.2166, 0.2882, 0.3433], ["O", 0.191, 0.9229, 0.2175], ["Ga", 0.6205, 0.7662, 0.7627], ["Ga", 0.8112, 0.9372, 0.121], ["O", 0.5768, 0.0695, 0.1269], ["Ga", 0.4553, 0.333, 0.5886], ["O", 0.8147, 0.7785, 0.4877], ["O", 0.9519, 0.1549, 0.5603], ["Ga", 0.3121, 0.8401, 0.238], ["O", 0.8022, 0.362, 0.5479], ["O", 0.336, 0.7826, 0.1018], ["O", 0.7918, 0.8017, 0.0628], ["O", 0.7789, 0.6042, 0.9477], ["Nb", 0.1795, 0.3916, 0.9783], ["Ga", 0.849, 0.6413, 0.8133], ["O", 0.8396, 0.6883, 0.2777], ["O", 0.9577, 0.3063, 0.7394], ["O", 0.1299, 0.0903, 0.4344], ["O", 0.3261, 0.1177, 0.8507], ["O", 0.567, 0.7967, 0.1055], ["Nb", 0.0105, 0.0085, 0.4677], ["Ga", 0.192, 0.4374, 0.6139], ["O", 0.2024, 0.52, 0.4746], ["O", 0.4786, 0.2273, 0.6885], ["O", 0.4774, 0.2642, 0.2472], ["O", 0.3322, 0.1068, 0.3448], ["O", 0.027, 0.4498, 0.9306], ["Ga", 0.8663, 0.2418, 0.4645], ["O", 0.1153, 0.1472, 0.2067], ["Ga", 0.8335, 0.336, 0.1046], ["Ga", 0.1738, 0.1166, 0.8816], ["O", 0.7145, 0.9377, 0.2496], ["Ga", 0.0894, 0.572, 0.8428], ["O", 0.4437, 0.6009, 0.0206], ["Ga", 0.5773, 0.8563, 0.2407], ["O", 0.0021, 0.8897, 0.3695], ["O", 0.3534, 0.4786, 0.2819], ["O", 0.3874, 0.2802, 0.4655], ["O", 0.1094, 0.0991, 0.7449], ["Nb", 0.4412, 0.7891, 0.9956], ["O", 0.808, 0.308, 0.9593], ["O", 0.6658, 0.4104, 0.3373], ["Nb", 0.0983, 0.0145, 0.1402], ["O", 0.1435, 0.2595, 0.9121], ["O", 0.0584, 0.9337, 0.5916], ["O", 0.1739, 0.2827, 0.5917], ["O", 0.4408, 0.5925, 0.4633], ["Nb", 0.3148, 0.5842, 0.3842], ["O", 0.8489, 0.4886, 0.7685], ["O", 0.5659, 0.4388, 0.5794], ["Ga", 0.631, 0.2653, 0.2958], ["O", 0.5536, 0.1616, 0.9304], ["O", 0.8316, 0.4699, 0.1701], ["Ga", 0.1802, 0.9875, 0.6599], ["O", 0.9683, 0.2868, 0.1419], ["O", 0.7708, 0.042, 0.0175], ["O", 0.6553, 0.9318, 0.4858], ["Nb", 0.6632, 0.1475, 0.0376], ["O", 0.4689, 0.552, 0.786], ["O", 0.952, 0.9701, 0.1532], ["Nb", 0.7636, 0.5543, 0.2741], ["O", 0.9785, 0.288, 0.3715]]}, "structure_after_r2scan": {"lattice_angstrom": [[11.769, -0.528, 0.244], [-0.528, 11.978, 0.31], [0.244, 0.31, 12.343]], "sites_fractional": [["Ga", 0.2498, 0.1943, 0.4749], ["O", 0.88, 0.4877, 0.3683], ["O", 0.3009, 0.9384, 0.7289], ["Nb", 0.6711, 0.7431, 0.4695], ["O", 0.1327, 0.4846, 0.2988], ["Nb", 0.4351, 0.5815, 0.6088], ["O", 0.749, 0.6931, 0.7268], ["O", 0.0337, 0.6525, 0.4242], ["O", 0.5308, 0.8491, 0.7207], ["O", 0.6019, 0.7613, 0.9117], ["O", 0.7057, 0.5915, 0.4327], ["O", 0.3612, 0.7416, 0.8699], ["O", 0.7165, 0.2515, 0.1681], ["Nb", 0.0986, 0.3126, 0.2547], ["O", 0.4341, 0.9211, 0.259], ["Ga", 0.6814, 0.4414, 0.4871], ["O", 0.2776, 0.0947, 0.5933], ["Nb", 0.4298, 0.0932, 0.2415], ["O", 0.3386, 0.412, 0.9241], ["O", 0.1503, 0.4718, 0.7576], ["Nb", 0.0223, 0.4986, 0.4225], ["O", 0.277, 0.7066, 0.309], ["O", 0.5768, 0.6851, 0.5889], ["Nb", 0.6821, 0.6959, 0.0345], ["O", 0.4564, 0.9629, 0.9426], ["Ga", 0.0344, 0.1982, 0.6682], ["O", 0.3495, 0.4368, 0.6457], ["Ga", 0.8801, 0.3984, 0.6595], ["O", 0.5895, 0.7558, 0.3456], ["Nb", 0.3821, 0.5714, 0.8991], ["O", 0.654, 0.6162, 0.1737], ["O", 0.0052, 0.4516, 0.5757], ["O", 0.5753, 0.0995, 0.3346], ["Ga", 0.381, 0.8128, 0.7284], ["Ga", 0.3885, 0.3366, 0.3273], ["O", 0.1331, 0.0287, 0.0003], ["Ga", 0.3744, 0.0964, 0.7103], ["Ga", 0.9397, 0.7564, 0.3801], ["O", 0.2109, 0.5687, 0.9364], ["O", 0.8667, 0.0382, 0.3967], ["O", 0.3562, 0.1093, 0.1063], ["O", 0.7436, 0.1968, 0.4003], ["Ga", 0.4242, 0.1085, 0.9679], ["O", 0.3387, 0.6878, 0.65], ["O", 0.1914, 0.3773, 0.1205], ["Nb", 0.7097, 0.0269, 0.3771], ["Ga", 0.9106, 0.3584, 0.8745], ["O", 0.9876, 0.6695, 0.8204], ["O", 0.2329, 0.2929, 0.3456], ["O", 0.1895, 0.9216, 0.2133], ["Ga", 0.6095, 0.7307, 0.7598], ["Ga", 0.8099, 0.9407, 0.1139], ["O", 0.5737, 0.0781, 0.1299], ["Ga", 0.4516, 0.3269, 0.6045], ["O", 0.8251, 0.7884, 0.4777], ["O", 0.9343, 0.1441, 0.5666], ["Ga", 0.303, 0.8321, 0.2219], ["O", 0.7879, 0.3513, 0.5512], ["O", 0.3364, 0.794, 0.0854], ["O", 0.7971, 0.8029, 0.0603], ["O", 0.7584, 0.6039, 0.9503], ["Nb", 0.1816, 0.3967, 0.9731], ["Ga", 0.8382, 0.6211, 0.8148], ["O", 0.855, 0.6938, 0.2726], ["O", 0.9387, 0.2831, 0.7478], ["O", 0.1196, 0.0998, 0.4392], ["O", 0.3253, 0.1282, 0.8541], ["O", 0.5663, 0.8098, 0.0991], ["Nb", 0.0026, 0.9995, 0.4733], ["Ga", 0.1805, 0.4277, 0.6237], ["O", 0.1964, 0.5077, 0.4889], ["O", 0.4859, 0.2039, 0.6797], ["O", 0.4863, 0.262, 0.2464], ["O", 0.3295, 0.1048, 0.3501], ["O", 0.0213, 0.4436, 0.9436], ["Ga", 0.8725, 0.2444, 0.4692], ["O", 0.1157, 0.1605, 0.2111], ["Ga", 0.8414, 0.3488, 0.1153], ["Ga", 0.1697, 0.1233, 0.8831], ["O", 0.7121, 0.9439, 0.2423], ["Ga", 0.085, 0.5693, 0.8427], ["O", 0.4619, 0.6093, 0.0116], ["Ga", 0.5692, 0.8561, 0.2351], ["O", 0.0246, 0.8904, 0.3755], ["O", 0.3801, 0.4817, 0.2786], ["O", 0.3949, 0.2886, 0.4729], ["O", 0.0996, 0.0887, 0.7563], ["Nb", 0.4526, 0.8153, 0.9818], ["O", 0.8119, 0.2935, 0.9809], ["O", 0.6585, 0.4064, 0.3439], ["Nb", 0.1027, 0.0224, 0.1477], ["O", 0.1319, 0.2589, 0.9222], ["O", 0.0479, 0.9288, 0.603], ["O", 0.159, 0.2771, 0.5942], ["O", 0.4075, 0.5901, 0.4617], ["Nb", 0.2861, 0.5622, 0.3599], ["O", 0.8428, 0.4653, 0.7836], ["O", 0.5602, 0.4475, 0.5818], ["Ga", 0.6376, 0.2593, 0.3017], ["O", 0.5635, 0.1904, 0.941], ["O", 0.8241, 0.4868, 0.1574], ["Ga", 0.1716, 0.9888, 0.6648], ["O", 0.9707, 0.313, 0.173], ["O", 0.7712, 0.0478, 0.0154], ["O", 0.6527, 0.9193, 0.4761], ["Nb", 0.6752, 0.1602, 0.0386], ["O", 0.4893, 0.5911, 0.7765], ["O", 0.951, 0.9726, 0.162], ["Nb", 0.7626, 0.5602, 0.2695], ["O", 0.0019, 0.312, 0.3901]]}, "run_times": ["r²SCAN and HSE06 on the channel's crystal in our DFT code (4 atoms): 11 s on 16 vCPUs (Intel Xeon).", "melt, quench and vibrations of the glass with PET-MAD, 6 runs (110 atoms): 2,118 to 2,703 s each on 4 vCPUs (AMD EPYC).", "r²SCAN relaxation of the glass in our DFT code, 6 runs (110 atoms): 186 to 774 s each on 16 vCPUs (AMD EPYC, Intel Xeon).", "levels of the glass in our DFT code, once with HSE06 and twice with dielectric-dependent PBE0, 6 runs (110 atoms): 382 to 676 s each on 16 vCPUs (AMD EPYC, Intel Xeon).", "melt and quench of the insulator on the channel with PET-MAD, 10 runs (293 atoms): 808 to 1,729 s each on 16 vCPUs (AMD EPYC, Intel Xeon).", "r²SCAN relaxation of the stack in our DFT code, 10 runs (383 atoms): 372 to 898 s each on 16 vCPUs (AMD EPYC, Intel Xeon)."]}